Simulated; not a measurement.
{"formula": "CuSi2P3", "space_group": "Imm2", "property": "surface energy and work function", "of": {"face": "(0 1 0)", "termination": "SiP, with CuP at 1.82 Å beneath it as cut"}, "method": {"name": "r²SCAN on a slab", "program": "dft", "known_error": "In our r²SCAN tests, work functions were 0.2 eV too low on average and up to 0.7 (37 faces of 16 crystals), and five elements' mean surface energies within 21% of measurement; compounds' are untested."}, "notes": ["The surface stress is rough: in our test on one face of a metal, it went from 0.8 to 1.9 N/m with the mesh and the thickness.", "The cut breaks 10.3 Si–P (2.27 Å) bonds per nm², for the two new faces together.", "The slab is bare and stoichiometric. A learned potential (PET-OMat) chose its cut and starting positions, from which r²SCAN relaxed it. A reconstruction may have been missed, and no other thickness was tried."], "caution": "The crystal's structure or ground state is in some doubt; see the notes after the results.", "structure": {"cell": {"a": 3.682, "b": 11.032, "c": 5.273}, "sites": [["Cu", "2a", 0, 0, 0], ["Si", "4d", 0, 0.3367, 0.0096], ["P", "2b", 0, 0.5, 0.2522], ["P", "4d", 0, 0.1664, 0.2505]], "relaxed_in": "r²SCAN", "starting_structure": "a calculated one from the Alexandria database", "slab": {"atoms": 18, "thickness_A": 16.5, "surface_cell": {"a": 3.68, "b": 5.27, "gamma": 90.0}}}, "values": {"surface_energy_J_per_m2": 1.08, "work_function_eV": 5.13, "tensile_surface_stress_averaged_over_directions_N_per_m": 2.9, "outer_atoms_move_out_from_slab_middle_A": {"Si": -0.47, "P": 0.38}}, "ground_state": {"method": "r²SCAN", "program": "dft", "energy_above_hull_meV_per_atom": 5, "magnetic_order": "none"}, "notes_on_the_results": {"notes": ["The remaining notes are on the crystal's structure and ground state.", "The crystal lies 5 meV per atom above another structure of this formula, one from Alexandria in space group Cc.", "The ground state's bands, in r²SCAN, touch or overlap only slightly, and that functional can close a real gap."]}, "run_times": {"this_property": ["The learned potential PET-OMat, first guess at the structure, which DFT may not use (6 atoms): 9 s on 4 vCPUs (Intel Xeon).", "The learned potential PET-OMat, screening and relaxations of candidate slabs, 3 runs (at most 112 atoms): from 56 s (1 face) to 2.7 min (14 faces) on 16 vCPUs, summing to 4.8 min.", "r²SCAN relaxation in a fixed cell, 3 runs (cell with vacuum): from 18 s (18 atoms, 70 k-points, 5 steps) to 78 s (36 atoms, 30 k-points, 8 steps) on 16 vCPUs (AMD EPYC), summing to 2.6 min.", "r²SCAN single point, 6 runs: from 22 s (18 atoms, 165 k-points, cell with vacuum) to 69 s (36 atoms, 72 k-points, cell with vacuum) on 16 vCPUs (AMD EPYC), summing to 3.5 min.", "Together these used 2.9 vCPU-hours.", "These runs were for 3 cuts of its faces together."]}}